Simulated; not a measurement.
{"material": "amorphous Hf₅₉Y₂₇Al₉La₅ oxynitride with 12% N", "family": "amorphous high-κ oxides", "design": {"base": "Hf", "second": "Al", "second_percent": 9, "third": "Y", "third_percent": 27, "fourth": "La", "fourth_percent": 5, "nitrogen": 12}, "nominal_atomic_percent": {"Al": 3.34, "Hf": 21.91, "La": 1.86, "N": 7.54, "O": 55.33, "Y": 10.02}, "method": "The learned potential PET-MAD-S 1.6 cooled 6 melts of about 100 atoms (starting temperature 4100 to 4500 K) at 96 to 290 K/ps, with its pressure corrected to DFT's, to 45% of their starting temperature, and then to 300 K in a few ps. r²SCAN+rVV10 then relaxed each glass's atoms and volume at 0 K. Springs kept the hot anions from pairing. So fast a quench leaves more disorder than a real glass has, and the composition may really crystallise or unmix. VASP then calculated the cells in r²SCAN+rVV10 at one k-point, without spin. A cell counts as relaxed if no force is over 0.15 eV/Å. A learned potential proposes how the ions follow a strain or a field, and directions in which it slides are pinned. That can leave one cell's modulus a fifth too high. The moduli are Voigt's averages, an upper bound. Neighbours are counted within 1.32 times the cation's usual distance to its three nearest anions, and their means are over the cations. The mean bond length averages each kind of bond's median. The formation energy is from the elements' crystals and molecules, whose runs had their own cutoff and k-meshes, with no correction. The electrons' responses are plain r²SCAN's. The spectrum is of independent electrons on a finer mesh, with the empty bands raised by HSE06's shift. Tauc's line is fitted where α is 30,000 to 200,000 per cm, and no gap is given where it ends well below the cells' lowest transitions. The index is at 633 nm, from ε∞ in a finite field, with that spectrum's dispersion.", "check_against_measurements": {"summary": "Against measurements on dense films and bulk glasses of oxides and oxynitrides, this method's mean error, and its root-mean-square error in a change, were: density 1% low and 5% (45 cases); Young's modulus 18% low and 21% (29 cases); index 1% high and 3% (34 cases); dielectric constant κ 3% low and 37% (76 cases); Tauc gap 13% low and 23% (31 cases, and 1 with no value). Over amorphous materials of all sorts, they were 1% high and 2% for 50 bond lengths, and 1% high and 13% for 53 coordination numbers. No formation energy or thermal conductivity was compared.", "properties": {"density": {"bar": "met", "least_change_taken_as_resolved": "12%"}, "Young's modulus": {"bar": "missed, with an error in a change of 21% (23% among films), against a bar of 11% and 64% for predicting no change", "least_change_taken_as_resolved": "26%"}, "refractive index": {"bar": "missed, with an error in a change of 4.1% among films, against a bar of 3.5% and 19% for predicting no change", "least_change_taken_as_resolved": "7%"}, "dielectric constant κ": {"bar": "missed, with an error in a change of 37% (45% among films), against a bar of 15% and 90% for predicting no change", "least_change_taken_as_resolved": "57%"}, "Tauc gap": {"bar": "missed, with an error in a change of 23%, against a bar of 9% and 39% for predicting no change", "least_change_taken_as_resolved": "26%"}, "mean bond length": {"bar": "missed, with an error in a change of 2.7% among films, against a bar of 2% and 22% for predicting no change", "least_change_taken_as_resolved": "4%"}, "mean coordination number": {"bar": "missed, with an error in a change of 13% (15% among films), against a bar of 10% and 69% for predicting no change", "least_change_taken_as_resolved": "17%"}}}, "density_g_per_cm3": {"mean": 7.789, "standard_error": 0.1, "cells": 6}, "youngs_modulus_gpa": {"mean": 138.489, "standard_error": 7.063, "cells": 6}, "refractive_index": {"mean": 2.097, "standard_error": 0.006, "cells": 4}, "static_dielectric_constant": {"mean": 19.945, "standard_error": 1.349, "cells": 4}, "tauc_gap_ev": {"mean": 4.272, "standard_error": 0.065, "cells": 4}, "mean_coordination": {"mean": 6.162, "standard_error": 0.098, "cells": 6}, "mean_bond_length_angstrom": {"mean": 2.173, "standard_error": 0.009, "cells": 6}, "formation_energy_ev_per_atom": {"mean": -3.466, "standard_error": 0.012, "cells": 6}, "reuss_lower_bound_on_youngs_modulus_gpa": 128.801, "neighbours": {"Al": {"N": {"number": 0.45, "median_distance_angstrom": 1.836}, "O": {"number": 4.0, "median_distance_angstrom": 1.811}}, "Hf": {"N": {"number": 1.0, "median_distance_angstrom": 2.132}, "O": {"number": 5.092, "median_distance_angstrom": 2.109}}, "La": {"N": {"number": 0.455, "median_distance_angstrom": 2.735}, "O": {"number": 6.818, "median_distance_angstrom": 2.486}}, "N": {"Al": {"number": 0.2, "median_distance_angstrom": 1.836}, "Hf": {"number": 2.911, "median_distance_angstrom": 2.132}, "La": {"number": 0.111, "median_distance_angstrom": 2.735}, "Y": {"number": 0.778, "median_distance_angstrom": 2.345}}, "O": {"Al": {"number": 0.242, "median_distance_angstrom": 1.811}, "Hf": {"number": 2.015, "median_distance_angstrom": 2.109}, "La": {"number": 0.227, "median_distance_angstrom": 2.486}, "Y": {"number": 1.106, "median_distance_angstrom": 2.305}}, "Y": {"N": {"number": 0.583, "median_distance_angstrom": 2.345}, "O": {"number": 6.1, "median_distance_angstrom": 2.305}}}, "spectrum": {"note": "Near and below the gap it includes the defect states that so fast a quench leaves.", "photon_energy_ev": [3.3, 3.8, 4.3, 4.8, 5.3, 5.8, 6.3, 6.8, 7.3], "epsilon_2": [0.0, 0.0, 0.033, 0.308, 0.849, 1.677, 2.418, 3.436, 4.238]}, "notes_on_the_results": {"remarks": ["2 of the 6 melts showed Bragg peaks at first, and ended amorphous only when cooled again, faster.", "HSE06's highest filled and lowest empty levels at Γ, which may be a defect's, lie 4.23, 4.10, 4.21, 3.86 eV apart in the cells. It puts the six levels on each side of the gap 0.94 eV further apart, on average, than r²SCAN does.", "Tauc's line is fitted to the cells' mean r²SCAN spectrum of independent electrons, raised by that much, where α is 30,000 to 200,000 cm⁻¹. α first reaches 10,000 cm⁻¹ at 4.55 eV and 100,000 cm⁻¹ at 5.35 eV.", "The cells' own indices are 2.111, 2.104, 2.088, 2.086, and those cells' mean density is 7.652 g/cm³."]}, "run_times": ["melt and quench on the learned potential PET-MAD-S 1.6 (with VASP's single points, to correct its pressure), 6 runs (97 to 102 atoms): 9,643 to 15,105 s each on 4 vCPUs (AMD EPYC).", "r²SCAN+rVV10 relaxation in VASP, 6 runs (97 to 102 atoms): 515 to 1,699 s each on 16 vCPUs (AMD EPYC).", "r²SCAN response to a field in VASP, 4 runs (97 to 102 atoms): 1,265 to 4,126 s each on 16 vCPUs (AMD EPYC, Intel Xeon).", "r²SCAN+rVV10 force constants in VASP, 4 runs (97 to 102 atoms): 705 to 2,020 s each on 16 vCPUs (AMD EPYC).", "r²SCAN+rVV10 elastic constants in VASP, 6 runs (97 to 102 atoms): 1,229 to 3,294 s each on 16 vCPUs (AMD EPYC).", "HSE06 levels in VASP, 4 runs (97 to 102 atoms): 317 to 450 s each on 16 vCPUs (AMD EPYC).", "r²SCAN optical spectrum in VASP, 4 runs (97 to 102 atoms): 793 to 1,290 s each on 16 vCPUs (AMD EPYC, Intel Xeon)."]}